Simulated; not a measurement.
{"formula": "Ag3IrCl6F2", "space_group": "C2/m", "property": "Mössbauer parameters", "of": {"nucleus": "193Ir"}, "method": {"name": "r²SCAN", "program": "dft", "known_error": "These runs use the DFT code's usual PAW data, as the ground state did."}, "notes": ["The hyperfine field rests on the calculated magnetic order, leaves out its orbital and dipolar parts, which can be as large, and isn't given as a value. It has hardly been tested at this nucleus, and may be several times off.", "Spin–orbit coupling is left out, which can move the gradients at and beside Ir. In our tests it moved some heavy elements' by next to nothing, and Bi's in Bi₂Se₃ by over half.", "The gradients are those of the magnetic state, whose order, uneven filling of the orbitals or slight distortion can give a site a gradient or an asymmetry that the structure's symmetry forbids.", "The gradient at Ir depends on how its open d shell is filled, which spin–orbit coupling, left out here, can change. In our tests on four salts of Fe with nearly degenerate d orbitals, the splittings were mostly 1.6 to 3 times too large.", "The remaining notes are on the crystal's structure and ground state.", "Without a U, r²SCAN can turn an insulating oxide or halide with moments into a metal.", "The magnetic orders were compared without spin–orbit coupling, which is strong on Ir, and can change which is lowest.", "r²SCAN can give a metal moments that are too large, or that the real one lacks, and can choose the wrong order."], "structure": {"cell": {"a": 13.537, "b": 6.846, "c": 5.809, "beta": 110.06}, "sites": [["Ag", "2a", 0, 0, 0], ["Ag", "4f", 0.25, 0.25, 0.5], ["Ir", "2d", 0, 0.5, 0.5], ["Cl", "4i", 0.3941, 0, 0.7389], ["Cl", "8j", 0.1038, 0.2569, 0.7493], ["F", "4i", 0.1571, 0, 0.2878]], "relaxed_in": "r²SCAN", "starting_structure": "a calculated one from the Alexandria database"}, "values": {"sites": {"Ir": {"isomer_shift_mm_per_s": -1.22, "quadrupole_splitting_mm_per_s": -0.44, "Vzz_1e21_V_per_m2": -2.88, "asymmetry": 0.09, "Vzz_axis": "towards a neighbouring Cl", "contact_hyperfine_field_T": null}}}, "ground_state": {"method": "r²SCAN", "program": "dft", "energy_above_hull_meV_per_atom": 57, "magnetic_order": "ferromagnetic"}, "notes_on_the_results": {"notes": ["The parameters are for atoms at rest. Velocities are for the γ ray of 73 keV. The splitting has the sign of eQVzz, for the ground level's tabulated quadrupole moment Q of +751 mb (Stone, IAEA, INDC(NDS)-0833, 2021).", "At Ir the calculation gives a contact hyperfine field of −16.5 T, counted as positive along the crystal's net spin moment.", "By Löwdin's projections in the DFT code, Ir's d orbitals hold 7.46 electrons, and dxy + dx²−y² − (dxz + dyz)/2 − dz² is −0.06, with z along the axis of Vzz. These counts move charge from anions to cations, so they compare only between sites with like neighbours, and to about 0.03 electron. A positive imbalance makes Vzz more positive, but uneven p orbitals, which aren't counted, often outweigh it.", "The isomer shift is against Ir metal, from the density at the nucleus by a straight line that is fitted to the measured shifts of 7 sites. So few sites make the known error itself unsure, and five of them are complex ions, which we calculated in salts of our own choice."]}, "run_times": {"this_property": ["r²SCAN single point with electric field gradients (12 atoms, 825 k-points, spin-polarised): 61 s on 16 vCPUs (Intel Xeon).", "r²SCAN single point with electric field gradients on a coarser k-mesh as a check (12 atoms, 384 k-points, spin-polarised): 41 s on 16 vCPUs (Intel Xeon).", "r²SCAN single point (12 atoms, 480 k-points, spin-polarised): 1.8 min on 16 vCPUs (Intel Xeon).", "Together these used 57 vCPU-minutes."]}}